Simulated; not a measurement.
{"formula": "CuScSnTeSe2", "space_group": "Cmcm", "property": "band gap", "method": {"name": "HSE06, without phonons or spin–orbit coupling, but for the values that name the coupling", "program": "dft", "known_error": "In our tests on 80 compounds of Cu or Ag, HSE06 missed the measured gap by 0.35 eV on average, and was usually too narrow."}, "notes": ["HSE06's band edges were sought on its k-mesh, at points where the ground state's bands lie at or near their edges, and where its own levels pointed to a narrower gap. So a place that symmetry doesn't fix is usually taken from those bands, and is only rough.", "The change that spin–orbit coupling makes to the gap is from HSE06 made self-consistent with it.", "Coordinates of k are in the reciprocal axes of the conventional cell."], "values": {"band_gap_eV": 0.38, "gap_type": "indirect", "valence_top_at": "zone-boundary point k = (0, 1, 0)", "conduction_bottom_at": "near k = (0.35, 1, 0)", "least_direct_gap_eV": 1.07, "least_direct_gap_at": "zone-boundary point k = (0, 1, 0)", "band_gap_with_spin_orbit_eV": 0.31, "least_direct_gap_with_spin_orbit_eV": 1.0}, "structure": {"cell": {"a": 3.977, "b": 13.568, "c": 10.701}, "sites": [["Cu", "4c", 0, 0.4671, 0.25], ["Sc", "4a", 0, 0, 0], ["Sn", "4c", 0, 0.7875, 0.25], ["Te", "4c", 0, 0.0924, 0.25], ["Se", "8f", 0, 0.3685, 0.061]], "relaxed_in": "r²SCAN", "starting_structure": "a calculated one from the Open Quantum Materials Database"}, "ground_state": {"method": "r²SCAN", "program": "dft", "energy_above_hull_meV_per_atom": 110, "band_gap_eV": 0.08, "band_gap_with_spin_orbit_eV": 0.0, "magnetic_order": "none"}, "run_times": {"this_property": ["HSE06 single point with band energies, 2 runs (12 atoms): 12 s (12 k-points, bands at 1 k-point) and 44 s (81 k-points, bands at 6 k-points) on 16 vCPUs (AMD EPYC).", "HSE06 single point (12 atoms, 81 k-points): 32 s on 16 vCPUs (AMD EPYC).", "HSE06+SOC single point with band energies (12 atoms, 12 k-points, bands at 1 k-point): 50 s on 32 vCPUs (AMD EPYC).", "Together these used 50 vCPU-minutes."]}}